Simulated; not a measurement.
{"formula": "Ti2IrGa3", "space_group": "P6_3/mmc", "property": "altermagnetism and spin splitting", "method": {"name": "r²SCAN", "program": "dft", "known_error": "Its classing of a given order agreed with a second analysis for all 137 antiferromagnets in our tests, so it is as sure as the calculated order and structure."}, "notes": ["In the calculated order, spins are parallel out to 2.71 Å, and opposed in all of the Ti–Ti pairs at 3.04 Å and in 2/3 at 4.31 Å. The real crystal's pattern can be another.", "The values leave out spin–orbit coupling."], "caution": "The crystal's structure or ground state is in some doubt; see the notes after the results.", "values": {"is_altermagnet": false, "largest_spin_moment_within_a_sphere_μB": 0.49}, "structure": {"cell": {"a": 4.313, "c": 11.505}, "sites": [["Ti", "4e", 0, 0, 0.1321], ["Ir", "2c", "1/3", "2/3", 0.25], ["Ga", "2d", "1/3", "2/3", 0.75], ["Ga", "4f", "1/3", "2/3", 0.0255]], "relaxed_in": "r²SCAN", "starting_structure": "a calculated one from the Alexandria database"}, "ground_state": {"method": "r²SCAN", "program": "dft", "energy_above_hull_meV_per_atom": 19, "magnetic_order": "antiferromagnetic"}, "notes_on_the_results": {"notes": ["It isn't an altermagnet, since a translation takes one spin's atoms to the other's, which makes the two spins' bands the same at every k-point. None of the orders that were searched is one.", "The remaining notes are on the crystal's structure and ground state.", "Only some starts reach its moments, and DFT often gives such a metal moments that the real one lacks, so this one's may not be real."]}}